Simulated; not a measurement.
{"material": "CoGa₃ on 4H-SiC(000-1)", "family": "contacts to silicon carbide", "design": {"semiconductor": "4H-SiC", "face": "(000-1)", "contact": "CoGa3"}, "name": "CoGa₃ on 4H-SiC(000-1)", "semiconductor": "4H-SiC", "semiconductor_face": "(000-1)", "contact": "CoGa3", "contact_structure": "relaxed from COD 1536084", "contact_space_group": "P4_2/mnm", "spin": "none, so any magnetic order is left out", "terminating_element": null, "segregated_element": null, "method": "Periodic cells of alternating semiconductor and contact, each with two interfaces and its own orientation of the contact, which takes the strain. The learned potential PET-MAD chose each cell's endings and arrangement. Our DFT code then relaxed all but the semiconductor's middle in r²SCAN (PAW, 480 eV). A barrier joins r²SCAN's Fermi level to the bulk's HSE06 band edges through the electrostatic potential in that middle, with spin–orbit coupling in the valence edge. It is the named face's, and the interface energy is the mean of that face's and the opposite one's. The interface energy is against the bulk semiconductor and the strained contact, whose strain energy is the learned potential's, at the chemical potentials given, which are in the middle of any range that is left free, and against the pure element for any added atoms. That with no reservoir has each cell at the potentials that favour it least, of those that the two crystals allow. A relaxation has settled once its forces are under 0.12 eV/Å and the next step promises under 0.03 eV, or once they are under 0.35 eV/Å and two steps have gained under 0.03 eV.", "check_against_measurements": {"summary": "This method failed its comparison with measurements on such contacts. Against 8 published barriers of cleanly laid or reacted contacts on bare 6H-SiC, it was 0.39 eV off (root mean square), and 0.18 eV too high on average. Seven more, on oxygen-covered 3C-SiC, were 0.71 eV too low. Over all 15, the difference between two contacts was 0.51 eV off, which is worse than the 0.41 eV of predicting none, and had the right sign in only 12 of 23 pairs that differ by 0.2 eV or more. Most compounds, and interface energies, are unchecked. The calculated gaps are 0.11 to 0.14 eV under the measured ones in Hara's thesis (Kyoto University). So these values are this method's, and aren't known to be a real contact's.", "properties": {}}, "notes": ["with one cell, the barrier is that of the arrangement found, and another search could give a different one", "on this polar face the barrier is rough, as the potential's slope in the semiconductor's middle is followed in a straight line to the face", "every interface is clean and at 0 K; the search lets the outer 3 to 4 Å of each crystal mix, which for a reactive metal can take up most or all of the contact, as that may be only 11 Å thick", "the search is short and can miss the lowest arrangement, and the barriers have no image lowering or band bending", "the k-mesh is shifted to leave out the zone's centre, so states at a band's very edge aren't sampled; a negative barrier means that the Fermi level lies in the band, and its size is rough", "VASP supplied the band edges' small steps from the k-mesh to the true extrema, and the spin–orbit shift", "the search could add or remove outer atoms, so the element that meets the contact needn't be the one that usually ends this face"], "electron_barrier_eV": 2.52, "hole_barrier_eV": 0.61, "hse06_band_gap_eV": 3.14, "interface_energy_J_per_m2": 1.71, "interface_energy_with_no_reservoir_J_per_m2": 1.78, "values_are": "means over the cells", "cells_without_a_result": 0, "barrier_standard_error_eV": 0.27, "barrier_standard_error_is": "from the 0.27 eV by which such a contact's cells usually scatter", "chemical_potentials_against_the_elements_eV": {"Si": -0.36, "C": -0.36, "Co": -0.39, "Ga": -0.13}, "cells": [{"contact_face": "(111)", "contact_strains_percent": [5.6, 3.1], "area_angstrom2": 73.7, "formula": "C81Co17Ga46Si81", "electron_barrier_eV": 2.52, "hole_barrier_eV": 0.61, "interface_energy_J_per_m2": 1.71, "rough_electron_barrier_at_the_opposite_face_eV": 1.2, "k_mesh": [4, 4, 1], "largest_force_eV_per_angstrom": 0.085, "relaxation_settled": true, "thickest_mixed_layer_angstrom": 0.0, "contact_atoms": 63, "contact_atoms_over_3.6_angstrom_from_the_semiconductors": 43, "structure_from_the_learned_potential": {"lattice_angstrom": [[9.227, 0.0, 0.0], [4.614, 7.991, 0.0], [-3.29, -2.363, 36.52]], "species": ["Ga", "Ga", "Ga", "Ga", "Ga", "Ga", "Co", "Ga", "Ga", "Ga", "Co", "Ga", "Co", "Co", "Co", "Si", "Si", "Si", "Si", "Si", "Si", "Si", "Si", "Si", "C", "C", "C", "C", "C", "C", "C", "C", "C", "Si", "Si", "Si", "Si", "Si", "Si", "Si", "Si", "Si", "C", "C", "C", "C", "C", "C", "C", "C", "C", "Si", "Si", "Si", "Si", "Si", "Si", "Si", "Si", "Si", "C", "C", "C", "C", "C", "C", "C", "C", "C", "Si", "Si", "Si", "Si", "Si", "Si", "Si", "Si", "Si", "C", "C", "C", "C", "C", "C", "C", "C", "C", "Si", "Si", "Si", "Si", "Si", "Si", "Si", "Si", "Si", "C", "C", "C", "C", "C", "C", "C", "C", "C", "Si", "Si", "Si", "Si", "Si", "Si", "Si", "Si", "Si", "C", "C", "C", "C", "C", "C", "C", "C", "C", "Si", "Si", "Si", "Si", "Si", "Si", "Si", "Si", "Si", "C", "C", "C", "C", "C", "C", "C", "C", "C", "Si", "Si", "Si", "Si", "Si", "Si", "Si", "Si", "Si", "C", "C", "C", "C", "C", "C", "C", "C", "C", "Si", "Si", "Si", "Si", "Si", "Si", "Si", "Si", "Si", "C", "C", "C", "C", "C", "C", "C", "C", "C", "Ga", "Ga", "Ga", "Ga", "Ga", "Ga", "Ga", "Ga", "Co", "Co", "Co", "Ga", "Co", "Ga", "Ga", "Ga", "Ga", "Ga", "Ga", "Ga", "Ga", "Ga", "Co", "Ga", "Ga", "Co", "Co", "Ga", "Ga", "Co", "Ga", "Ga", "Ga", "Ga", "Ga", "Ga", "Ga", "Ga", "Co", "Ga", "Ga", "Co", "Co", "Ga", "Ga", "Co", "Ga", "Ga"], "cartesian_positions_angstrom": [[3.341, 4.827, -14.479], [10.11, 3.421, -14.124], [5.809, 3.446, -14.049], [7.954, 1.871, -13.899], [9.213, 5.981, -13.134], [6.434, 6.148, -13.153], [3.212, 0.175, -12.984], [3.415, 2.597, -12.775], [12.601, 6.702, -12.678], [5.616, 0.63, -12.736], [11.243, 4.716, -12.536], [0.988, 1.029, -12.508], [4.716, 4.649, -12.432], [9.26, 3.243, -11.87], [7.822, 0.861, -11.786], [3.112, 0.009, -10.598], [6.052, 5.297, -10.494], [9.256, 5.292, -10.475], [3.067, 5.265, -10.423], [4.6, 2.768, -10.404], [7.658, 2.691, -10.35], [1.556, 2.687, -10.318], [6.181, 0.022, -10.287], [4.619, 7.982, -10.231], [7.67, 6.205, -9.926], [4.612, 0.929, -9.83], [10.76, 6.22, -9.786], [1.587, 0.876, -9.781], [6.149, 3.569, -9.748], [9.221, 3.558, -9.741], [4.588, 6.211, -9.729], [7.698, 0.917, -9.682], [3.069, 3.548, -9.672], [7.684, 6.215, -7.966], [4.607, 0.905, -7.905], [10.76, 6.215, -7.88], [1.562, 0.884, -7.871], [6.15, 3.56, -7.862], [9.229, 3.554, -7.861], [4.606, 6.211, -7.851], [3.076, 3.553, -7.819], [7.696, 0.896, -7.814], [9.213, 7.11, -7.298], [6.16, 7.096, -7.275], [7.69, 4.453, -7.272], [6.146, 1.781, -7.25], [9.245, 1.778, -7.244], [12.294, 7.104, -7.24], [10.757, 4.447, -7.24], [3.081, 1.773, -7.238], [4.617, 4.442, -7.231], [6.148, 1.779, -5.35], [7.69, 4.448, -5.363], [9.221, 7.105, -5.375], [9.235, 1.778, -5.345], [10.761, 4.445, -5.346], [12.3, 7.102, -5.345], [3.08, 1.773, -5.345], [4.616, 4.442, -5.342], [6.158, 7.101, -5.364], [7.69, 0.891, -4.724], [9.225, 3.554, -4.723], [10.759, 6.22, -4.725], [1.541, 0.885, -4.723], [3.074, 3.553, -4.72], [4.616, 6.219, -4.723], [4.616, 0.885, -4.724], [6.156, 3.554, -4.722], [7.691, 6.218, -4.728], [7.69, 0.888, -2.832], [9.227, 3.552, -2.832], [10.765, 6.215, -2.832], [1.538, 0.888, -2.832], [3.076, 3.552, -2.832], [4.614, 6.215, -2.832], [4.614, 0.888, -2.832], [6.152, 3.552, -2.832], [7.69, 6.215, -2.832], [0.0, 0.0, -2.209], [1.538, 2.664, -2.209], [3.076, 5.327, -2.209], [3.076, 0.0, -2.209], [4.614, 2.664, -2.209], [6.152, 5.327, -2.209], [6.152, 0.0, -2.209], [7.69, 2.664, -2.209], [9.227, 5.327, -2.209], [0.0, 0.0, -0.315], [1.538, 2.664, -0.315], [3.076, 5.327, -0.315], [3.076, 0.0, -0.315], [4.614, 2.664, -0.315], [6.152, 5.327, -0.315], [6.152, 0.0, -0.315], [7.69, 2.664, -0.315], [9.227, 5.327, -0.315], [7.69, 0.888, 0.315], [9.227, 3.552, 0.315], [10.765, 6.215, 0.315], [1.538, 0.888, 0.315], [3.076, 3.552, 0.315], [4.614, 6.215, 0.315], [4.614, 0.888, 0.315], [6.152, 3.552, 0.315], [7.69, 6.215, 0.315], [7.69, 0.888, 2.203], [9.227, 3.552, 2.203], [10.765, 6.215, 2.203], [1.538, 0.888, 2.203], [3.076, 3.552, 2.203], [4.614, 6.215, 2.203], [4.614, 0.888, 2.203], [6.152, 3.552, 2.203], [7.69, 6.215, 2.203], [6.152, 1.776, 2.826], [7.69, 4.44, 2.826], [9.227, 7.103, 2.826], [9.227, 1.776, 2.826], [10.765, 4.44, 2.826], [12.303, 7.103, 2.826], [3.076, 1.776, 2.826], [4.614, 4.44, 2.826], [6.152, 7.103, 2.826], [6.151, 1.776, 4.727], [7.688, 4.439, 4.728], [9.228, 7.101, 4.73], [9.228, 1.776, 4.727], [10.766, 4.438, 4.728], [12.303, 7.101, 4.726], [3.076, 1.777, 4.727], [4.614, 4.44, 4.725], [6.151, 7.1, 4.726], [7.69, 0.885, 5.35], [9.226, 3.552, 5.355], [10.766, 6.212, 5.356], [1.538, 0.884, 5.349], [3.08, 3.553, 5.354], [4.613, 6.213, 5.352], [4.613, 0.888, 5.354], [6.148, 3.552, 5.354], [7.688, 6.212, 5.356], [1.537, 0.881, 7.246], [7.689, 0.88, 7.247], [4.613, 0.888, 7.252], [7.687, 6.206, 7.257], [3.085, 3.554, 7.256], [6.142, 3.555, 7.256], [10.767, 6.207, 7.258], [9.226, 3.555, 7.257], [4.613, 6.21, 7.255], [1.548, 2.661, 7.843], [7.677, 2.66, 7.844], [7.691, 7.983, 7.856], [10.762, 7.984, 7.858], [4.614, 7.982, 7.862], [9.227, 5.334, 7.881], [6.146, 5.328, 7.882], [3.079, 5.328, 7.883], [4.614, 2.658, 7.888], [1.57, 2.668, 9.737], [7.658, 2.666, 9.74], [7.685, 7.966, 9.756], [10.77, 7.966, 9.759], [4.613, 7.954, 9.782], [9.227, 5.349, 9.812], [4.613, 2.676, 9.819], [6.129, 5.338, 9.819], [3.098, 5.339, 9.819], [9.227, 3.542, 10.249], [1.544, 0.888, 10.308], [7.683, 0.887, 10.314], [4.613, 0.874, 10.354], [6.15, 3.554, 10.393], [3.077, 3.555, 10.393], [7.685, 6.212, 10.408], [10.768, 6.211, 10.41], [4.614, 6.219, 10.489], [9.227, 3.231, 12.121], [1.53, 0.788, 12.285], [4.607, 0.52, 12.279], [7.72, 0.772, 12.292], [6.049, 3.854, 12.442], [3.182, 3.853, 12.442], [7.284, 6.362, 12.454], [11.159, 6.358, 12.459], [4.616, 6.197, 12.631], [7.831, 2.621, 13.84], [10.629, 2.621, 13.833], [9.226, 4.801, 14.131], [9.229, 7.146, 14.147], [0.017, 0.236, 14.248], [6.009, 1.298, 14.468], [3.218, 1.304, 14.481], [4.619, 5.721, 14.98], [6.858, 4.027, 15.336], [11.605, 4.028, 15.325], [9.239, 2.342, 15.743], [10.706, 6.692, 16.017], [7.755, 6.693, 16.025], [4.615, 0.788, 16.396], [4.613, 3.184, 16.837], [2.331, 1.259, 17.181], [6.036, 5.282, 17.068], [3.211, 5.283, 17.054], [6.909, 1.274, 17.142], [4.625, 7.391, 17.11], [9.233, 1.689, 17.926], [7.802, 3.846, 18.047], [10.646, 3.836, 18.014], [4.621, 0.191, 18.654], [11.546, 6.535, 18.789], [6.924, 6.542, 18.813], [4.626, 4.8, 19.024], [1.372, 1.17, 19.827], [7.829, 1.182, 19.79], [9.227, 3.424, 19.936], [9.237, 5.746, 20.395], [6.966, 3.81, 20.806], [10.663, 7.756, 20.568], [7.813, 7.777, 20.612], [2.287, 3.784, 20.672], [4.622, 1.871, 20.77], [4.58, 4.194, 21.311], [12.449, 6.331, 21.462], [5.89, 6.38, 21.401]]}, "structure_relaxed_in_r2scan": {"lattice_angstrom": [[9.227, 0.0, 0.0], [4.614, 7.991, 0.0], [-3.301, -2.335, 36.52]], "species": ["Ga", "Ga", "Ga", "Ga", "Ga", "Ga", "Co", "Ga", "Ga", "Ga", "Co", "Ga", "Co", "Co", "Co", "Si", "Si", "Si", "Si", "Si", "Si", "Si", "Si", "Si", "C", "C", "C", "C", "C", "C", "C", "C", "C", "Si", "Si", "Si", "Si", "Si", "Si", "Si", "Si", "Si", "C", "C", "C", "C", "C", "C", "C", "C", "C", "Si", "Si", "Si", "Si", "Si", "Si", "Si", "Si", "Si", "C", "C", "C", "C", "C", "C", "C", "C", "C", "Si", "Si", "Si", "Si", "Si", "Si", "Si", "Si", "Si", "C", "C", "C", "C", "C", "C", "C", "C", "C", "Si", "Si", "Si", "Si", "Si", "Si", "Si", "Si", "Si", "C", "C", "C", "C", "C", "C", "C", "C", "C", "Si", "Si", "Si", "Si", "Si", "Si", "Si", "Si", "Si", "C", "C", "C", "C", "C", "C", "C", "C", "C", "Si", "Si", "Si", "Si", "Si", "Si", "Si", "Si", "Si", "C", "C", "C", "C", "C", "C", "C", "C", "C", "Si", "Si", "Si", "Si", "Si", "Si", "Si", "Si", "Si", "C", "C", "C", "C", "C", "C", "C", "C", "C", "Si", "Si", "Si", "Si", "Si", "Si", "Si", "Si", "Si", "C", "C", "C", "C", "C", "C", "C", "C", "C", "Ga", "Ga", "Ga", "Ga", "Ga", "Ga", "Ga", "Ga", "Co", "Co", "Co", "Ga", "Co", "Ga", "Ga", "Ga", "Ga", "Ga", "Ga", "Ga", "Ga", "Ga", "Co", "Ga", "Ga", "Co", "Co", "Ga", "Ga", "Co", "Ga", "Ga", "Ga", "Ga", "Ga", "Ga", "Ga", "Ga", "Co", "Ga", "Ga", "Co", "Co", "Ga", "Ga", "Co", "Ga", "Ga"], "cartesian_positions_angstrom": [[3.371, 4.764, -14.464], [10.12, 3.454, -14.128], [5.841, 3.497, -14.087], [7.965, 1.916, -13.882], [9.143, 5.903, -13.1], [6.468, 6.113, -13.111], [3.2, 0.186, -12.966], [3.456, 2.592, -12.757], [12.684, 6.68, -12.651], [5.644, 0.413, -12.769], [11.262, 4.789, -12.561], [0.983, 1.033, -12.485], [4.755, 4.611, -12.412], [9.237, 3.265, -11.891], [7.816, 0.834, -11.802], [3.107, 0.014, -10.599], [6.051, 5.294, -10.496], [9.252, 5.306, -10.475], [3.051, 5.248, -10.454], [4.61, 2.774, -10.415], [7.665, 2.692, -10.358], [1.553, 2.689, -10.333], [6.171, 0.022, -10.295], [4.619, 7.966, -10.244], [7.667, 6.207, -9.918], [4.61, 0.936, -9.827], [10.757, 6.226, -9.786], [1.578, 0.879, -9.776], [6.161, 3.566, -9.744], [9.225, 3.567, -9.754], [4.575, 6.2, -9.731], [7.7, 0.916, -9.71], [3.07, 3.538, -9.673], [7.681, 6.216, -7.961], [4.604, 0.906, -7.904], [10.755, 6.222, -7.88], [1.559, 0.884, -7.872], [6.156, 3.559, -7.859], [9.227, 3.558, -7.864], [4.603, 6.212, -7.852], [3.073, 3.551, -7.822], [7.693, 0.899, -7.825], [9.211, 7.113, -7.294], [6.156, 7.097, -7.272], [7.693, 4.454, -7.269], [6.147, 1.78, -7.252], [9.241, 1.78, -7.254], [12.293, 7.108, -7.245], [10.757, 4.45, -7.244], [3.079, 1.773, -7.235], [4.616, 4.441, -7.232], [6.148, 1.778, -5.35], [7.69, 4.449, -5.361], [9.218, 7.107, -5.373], [9.233, 1.779, -5.348], [10.76, 4.446, -5.346], [12.298, 7.104, -5.347], [3.078, 1.773, -5.343], [4.616, 4.442, -5.342], [6.157, 7.101, -5.362], [7.69, 0.892, -4.73], [9.224, 3.554, -4.729], [10.758, 6.221, -4.73], [1.538, 0.885, -4.728], [3.074, 3.553, -4.726], [4.614, 6.22, -4.728], [4.614, 0.887, -4.728], [6.155, 3.554, -4.728], [7.69, 6.218, -4.732], [7.69, 0.888, -2.832], [9.227, 3.552, -2.832], [10.765, 6.215, -2.832], [1.538, 0.888, -2.832], [3.076, 3.552, -2.832], [4.614, 6.215, -2.832], [4.614, 0.888, -2.832], [6.152, 3.552, -2.832], [7.69, 6.215, -2.832], [0.0, 0.0, -2.209], [1.538, 2.664, -2.209], [3.076, 5.327, -2.209], [3.076, 0.0, -2.209], [4.614, 2.664, -2.209], [6.152, 5.327, -2.209], [6.152, 0.0, -2.209], [7.69, 2.664, -2.209], [9.227, 5.327, -2.209], [0.0, 0.0, -0.315], [1.538, 2.664, -0.315], [3.076, 5.327, -0.315], [3.076, 0.0, -0.315], [4.614, 2.664, -0.315], [6.152, 5.327, -0.315], [6.152, 0.0, -0.315], [7.69, 2.664, -0.315], [9.227, 5.327, -0.315], [7.69, 0.888, 0.315], [9.227, 3.552, 0.315], [10.765, 6.215, 0.315], [1.538, 0.888, 0.315], [3.076, 3.552, 0.315], [4.614, 6.215, 0.315], [4.614, 0.888, 0.315], [6.152, 3.552, 0.315], [7.69, 6.215, 0.315], [7.69, 0.888, 2.203], [9.227, 3.552, 2.203], [10.765, 6.215, 2.203], [1.538, 0.888, 2.203], [3.076, 3.552, 2.203], [4.614, 6.215, 2.203], [4.614, 0.888, 2.203], [6.152, 3.552, 2.203], [7.69, 6.215, 2.203], [6.152, 1.776, 2.826], [7.69, 4.44, 2.826], [9.227, 7.103, 2.826], [9.227, 1.776, 2.826], [10.765, 4.44, 2.826], [12.303, 7.103, 2.826], [3.076, 1.776, 2.826], [4.614, 4.44, 2.826], [6.152, 7.103, 2.826], [6.15, 1.774, 4.727], [7.688, 4.435, 4.728], [9.227, 7.098, 4.73], [9.226, 1.774, 4.727], [10.766, 4.436, 4.728], [12.303, 7.098, 4.727], [3.076, 1.774, 4.727], [4.613, 4.438, 4.725], [6.15, 7.098, 4.727], [7.688, 0.882, 5.348], [9.226, 3.55, 5.355], [10.766, 6.209, 5.354], [1.537, 0.883, 5.347], [3.079, 3.55, 5.353], [4.613, 6.21, 5.354], [4.613, 0.885, 5.352], [6.147, 3.55, 5.353], [7.687, 6.208, 5.354], [1.536, 0.879, 7.239], [7.688, 0.879, 7.24], [4.612, 0.882, 7.246], [7.686, 6.2, 7.252], [3.082, 3.55, 7.251], [6.142, 3.549, 7.251], [10.766, 6.201, 7.252], [9.226, 3.551, 7.253], [4.612, 6.206, 7.253], [1.547, 2.656, 7.846], [7.677, 2.654, 7.846], [7.688, 7.978, 7.851], [10.764, 7.978, 7.854], [4.612, 7.982, 7.861], [9.226, 5.328, 7.883], [6.145, 5.321, 7.883], [3.079, 5.322, 7.882], [4.612, 2.652, 7.882], [1.567, 2.662, 9.738], [7.659, 2.66, 9.738], [7.678, 7.956, 9.738], [10.773, 7.955, 9.744], [4.614, 7.945, 9.771], [9.225, 5.338, 9.807], [4.612, 2.67, 9.801], [6.125, 5.33, 9.812], [3.101, 5.331, 9.81], [9.225, 3.533, 10.259], [1.544, 0.88, 10.32], [7.682, 0.878, 10.325], [4.611, 0.863, 10.339], [6.15, 3.544, 10.399], [3.078, 3.547, 10.396], [7.68, 6.205, 10.406], [10.771, 6.203, 10.41], [4.613, 6.217, 10.473], [9.221, 3.219, 12.117], [1.484, 0.766, 12.288], [4.591, 0.459, 12.224], [7.794, 0.742, 12.286], [6.027, 3.793, 12.434], [3.224, 3.807, 12.426], [7.242, 6.303, 12.432], [11.203, 6.301, 12.433], [4.609, 6.3, 12.616], [7.855, 2.593, 13.867], [10.621, 2.626, 13.842], [9.222, 4.815, 14.098], [9.234, 7.172, 14.105], [0.02, 0.244, 14.306], [6.018, 1.27, 14.419], [3.221, 1.318, 14.447], [4.623, 5.732, 14.959], [6.85, 4.054, 15.287], [11.62, 4.067, 15.279], [9.259, 2.439, 15.749], [10.692, 6.693, 15.992], [7.758, 6.698, 15.991], [4.611, 0.802, 16.385], [4.622, 3.187, 16.846], [2.314, 1.284, 17.136], [6.044, 5.271, 17.076], [3.196, 5.284, 17.062], [6.944, 1.326, 17.064], [4.615, 7.439, 17.012], [9.247, 1.735, 17.931], [7.794, 3.879, 18.071], [10.648, 3.868, 18.02], [4.622, 0.204, 18.632], [11.595, 6.605, 18.761], [6.898, 6.575, 18.801], [4.622, 4.832, 19.023], [1.364, 1.149, 19.817], [7.815, 1.234, 19.776], [9.226, 3.442, 19.967], [9.256, 5.765, 20.392], [7.002, 3.822, 20.954], [10.666, 7.77, 20.561], [7.831, 7.788, 20.618], [2.263, 3.777, 20.719], [4.629, 1.918, 20.674], [4.552, 4.214, 21.297], [12.428, 6.343, 21.498], [5.878, 6.405, 21.42]]}}], "notes_on_the_results": {"notes": ["the search could add or remove atoms at the chemical potentials given, as if from a reservoir, and the interface energy includes what that gained; had the two crystals been their only source, with pure elements left over, the same cells would give 1.78 J/m², or less if those elements reacted in turn"]}, "run_times": ["structure search with the learned potential PET-MAD (225 atoms): 1,125 s on 16 vCPUs (AMD EPYC).", "r²SCAN relaxation in our DFT code (225 atoms): 185 s on 16 vCPUs (AMD EPYC).", "r²SCAN single point in our DFT code (225 atoms): 1,960 s on 16 vCPUs (AMD EPYC)."]}